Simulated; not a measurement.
{"formula": "MgZn7O8", "space_group": "Cm", "property": "piezoelectric response", "method": {"name": "r²SCAN, from the Berry phases and stresses of strained cells, the Born charges and the vibrations at Γ, at 0 K", "program": "dft", "known_error": "In our tests of r²SCAN on three crystals like wurtzite, d₃₃ was 2 to 20% from the measured one, and a soft crystal's coefficients, or those whose electrons' and atoms' parts largely cancel, can be much further off."}, "notes": ["The coefficients are the independent ones of one domain, in Voigt's notation, with x along a and y in the plane of a and b. e is for a held strain, and d for a free crystal.", "The remaining notes are on the crystal's structure and ground state.", "The gap of an oxide of Zn, Cd, In or tetravalent Sn in r²SCAN is often half the real one."], "values": {"largest_longitudinal_e_C_per_m2": 1.32, "largest_longitudinal_d_pC_per_N": 12.6, "largest_shear_d_pC_per_N": 17.3, "size_of_hydrostatic_d_pC_per_N": 0.4, "largest_longitudinal_g_mV_m_per_N": 120, "largest_thickness_coupling_k2_percent": 9.2, "largest_shear_thickness_coupling_k2_percent": 15.9, "largest_clamped_film_e31f_C_per_m2": 1.34, "largest_harvesting_figure_GPa": 20.3, "e_C_per_m2": {"e11": 1.32, "e12": -0.65, "e13": -0.64, "e15": 0.0, "e24": -0.01, "e26": -0.49, "e31": 0.0, "e32": -0.01, "e33": 0.01, "e35": -0.49}, "d_pC_per_N": {"d11": 12.6, "d12": -6.2, "d13": -6.0, "d15": 0.0, "d24": -0.3, "d26": -12.3, "d31": 0.0, "d32": -0.2, "d33": 0.2, "d35": -12.3}, "elastic_constants_GPa": {"C11": 212, "C12": 111, "C13": 111, "C22": 208, "C23": 126, "C33": 208, "C44": 41.1, "C55": 39.7, "C66": 39.8, "C15": 0.0, "C25": -0.2, "C35": 0.2, "C46": -0.2}}, "structure": {"cell": {"a": 10.398, "b": 6.478, "c": 7.649, "beta": 132.82}, "sites": [["Mg", "2a", 0, 0, 0], ["Zn", "2a", 0.0854, 0, 0.6678], ["Zn", "2a", 0.5023, 0, 0.0019], ["Zn", "2a", 0.5832, 0, 0.6656], ["Zn", "4b", 0.2499, 0.2514, 0.4994], ["Zn", "4b", 0.3349, 0.2482, 0.167], ["O", "2a", 0.1894, 0, 0.9999], ["O", "2a", 0.2754, 0, 0.6672], ["O", "2a", 0.6926, 0, 0.0006], ["O", "2a", 0.775, 0, 0.6682], ["O", "4b", 0.0245, 0.2493, 0.166], ["O", "4b", 0.441, 0.2505, 0.5001]], "relaxed_in": "r²SCAN", "starting_structure": "an ordered model of a disordered alloy, made by putting other elements into a structure from the Materials Project or the Crystallography Open Database and relaxing it with the learned potential PET-OMat"}, "ground_state": {"method": "r²SCAN", "program": "dft", "energy_above_hull_meV_per_atom": 12, "magnetic_order": "none"}, "notes_on_the_results": {"notes": ["The longitudinal e is largest in size along a, at +1.32 C/m². Of that, −0.62 comes from the electrons with the atoms held, and +1.94 from the atoms' shifts, to which the vibration at 382 cm⁻¹ (78% O and 17% Zn, by kinetic energy) gives +1.67.", "A plate's most nearly longitudinal thickness vibration has a coupling k² of up to 9.2%, with the plate's normal along a. Along it, the static permittivity with the cell held is 9.1, and the stiffness against stretching is 212 GPa. A shear thickness vibration's k² is up to 15.9%, with the normal along (x, y, z) = (0.84, 0.51, 0.20). Its motion is along (x, y, z) = (−0.50, 0.81, 0.31), with an e of 0.84 C/m² in size and a stiffness at zero field of 47.9 GPa. The static permittivity along that normal is 8.8.", "In a film that its substrate holds in the plane, the transverse coefficient e₃₁,f, which is the charge on its faces for a stretch in the plane, is up to 1.34 C/m² in size, with the film's normal along a. With that normal, e₃₁,f is −1.34 C/m² for a stretch along (x, y, z) = (0.00, 1.00, 0.00), against −1.33 for one across that. Of the −1.34, +0.63 comes from the electrons with the atoms held, and −1.97 from the atoms' shifts, to which the vibration at 382 cm⁻¹ (78% O and 17% Zn, by kinetic energy) gives −1.71. The harvesting figure e₃₁,f²/ε is up to 20.3 GPa, with the normal along a, where the film's relative permittivity is 10.0.", "In size, the largest longitudinal d is 12.6 pC/N, along a. The largest voltage coefficient g of a plate with electrodes on its faces, which is d over the free crystal's permittivity, both along its normal, is 120 mV m/N, along a. The largest shear coefficient of any cut is 17.3 pC/N in size, with the field along (x, y, z) = (0.86, 0.49, 0.18), and the shear in a plane that contains the field. The hydrostatic coefficient, which is the polarisation that an equal pressure on all sides gives, is 0.4 pC/N in size."]}, "run_times": {"this_property": ["r²SCAN DFPT Γ-point phonons, permittivity and Born charges with their ground state (16 atoms, 96 k-points, 336-point k-mesh for the density and further k-points of its own for the field's response): 19 min on 4 vCPUs (Intel Xeon Platinum 8488C).", "r²SCAN single point with Berry-phase polarisation, 9 runs (16 atoms, 6×6×6 k-mesh): 27 to 61 s each on 16 vCPUs (AMD EPYC), summing to 6.5 min.", "Together these used 3.0 vCPU-hours."]}}